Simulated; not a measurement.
{"film": "amorphous In–Ga–Zn oxide (In:Ga:Zn = 4:1:1)", "defect": "one added F", "series": "Added F atoms in amorphous In–Ga–Zn oxide (In:Ga:Zn = 4:1:1), from site to site", "method": "Plane-wave PAW DFT in our DFT code, at the one k-point (¼, ¼, ¼) and at the film's own fixed lattice. r²SCAN found the structures, with the middle of a smooth cutoff at 330 eV in the searches and then at 540 eV. HSE06, DD-PBE0 and HISS are single points at those structures, at 510 eV. DD-PBE0 has 1/ε∞ = 0.257 of exact exchange, by the film's calculated ε∞, and HISS is a double range-separated hybrid. An even number of electrons was relaxed without spin, and then tested for a lower magnetic state in r²SCAN, but not in the hybrids. \"HSE06, relaxed\" is no single point, but has each structure converged again in HSE06. At each charge DFT relaxed starting structures about the site. Where a first round of those gave a form of the wanted sort, with an even number of electrons, a learned potential proposed more. The lowest form of that sort was taken, which needn't be the lowest in the cell. Where hops were searched, it then settled, step by step, into any lower minimum that it reaches with its charge kept, either over less than 0.2 eV or, if that minimum is no hop away, by a way no higher than its lowest hop. The film wasn't annealed about it. Only the ion F⁻ was searched, between the film's atoms or in the place of an O that it pushes out. The first starts lay within about 3.5 Å of the chosen O, and were followed wherever they relaxed to. A formation energy has the Fermi level at the same method's conduction edge, counts F from ½F₂ at rest, and has Kumagai and Oba's correction for a charge's images. The edges are from a 2×2×2 mesh through Γ. Electrons that spread over more than a quarter of the atoms are the band's, and give no value. Atoms' charges and spins, lengths and harmonic wavenumbers are r²SCAN's, the last with all but the defect's own atoms held. A free energy adds the ideal gases, those atoms' modes and an O₂'s spin states, less the chosen O's three modes for each O of the film that those atoms include or replace, and no other change in the film's vibrations or edges. To see whether the glass itself had relaxed, each of r²SCAN's forms was undone and relaxed, which can miss a gain. A form one hop away wasn't, and may include one. It's the end of a hop that was recorded, and others may end lower. In, Ga and Zn count as bonded to O, F or N within 2.65, 2.35 and 2.5 Å, and to Cl within 0.35 more. Two anions are bonded within 2.1 Å, or 2.3 with Cl. A metal's count of O leaves out an added O₂. Its bond to O is broken or made if it passes that length by 0.15 Å on both sides. Coordinates are in Å from the middle of the defect's anions, or from the O that has most of a lone hole, as are a form's distances to the chosen site and to other forms. The film's change leaves out any atom that is added or taken out, with its bonds.", "film's_making": "The film is modelled by 7 cubic, periodic and stoichiometric cells of 174 atoms, with no surface and no hydrogen of their own. A learned potential cooled each from a melt, at 10 K/ps from 1,900 to 700 K, at no pressure. 1 more of this film's cells was dropped for beginning to crystallise. r²SCAN relaxed the cells to zero pressure, though a cube keeps a shear stress of about 1 GPa, and aged them: it put a vacancy (neutral, and +2) or a proton at each O, or a hydride beside each metal atom, relaxed, undid that and relaxed again, and kept any form that was over 0.04 eV lower with no O–O or metal–metal bond. A wider search can still find lower ones. A sputtered or ALD film isn't made so, and its structure may differ.", "known_errors": "At 30 sites of ten such defects in three compositions, r²SCAN's search was repeated with up to twice the starts and other random shakes. Of their 55 forms, 51 kept their energy within 0.05 eV. The other four differed by 0.3 to 0.5 eV (20 to 35% of r²SCAN's mean gap), two each way, so a search can miss a lower form. In cells four times as large, relaxed again in r²SCAN at the lower cutoff and with no new search, 55 formation energies moved by 0.13 eV, and 39 levels by 0.12 (root mean squares; both about 9% of that gap). Those of charged added O, of two holes and of two trapped electrons moved by up to 0.5. At the same structures, 16 r²SCAN levels differed in VASP by 0.04 eV, and 47 formation energies by 0.08 (root mean squares; 3 and 6% of that gap).", "lab_check": "No energy or level of this defect in an amorphous film was compared with a measurement, so those and their trends with composition are unchecked. In crystals, the enthalpies of making ZnF₂ and GaF₃ from their metals' oxides and F₂, with O₂ given off, were compared with measured ones, at 298 K and with r²SCAN's harmonic modes. HSE06's were 2.5% off (0.05 eV for each F; a root mean square), within our bar of 0.2 eV, r²SCAN's and DD-PBE0's 3%, and HISS's 6%. HSE06's gap of amorphous InGaZnO₄ is 21% under measured ones, and DD-PBE0's and HISS's are 8 to 9% over.", "cell": {"atoms": "In48 Ga12 Zn12 O102", "side_Å": 13.16, "film's_density_g/cm³": 6.37}, "site": "cell 1, site 98, an O that was chosen at random, apart from its cell's others", "cell's_gap_eV": {"r²SCAN": 1.07, "HSE06": 2.11, "DD-PBE0": 2.86, "HISS": 2.98, "HSE06, relaxed": 2.19}, "calculated_static_permittivity_in_the_correction": 14.0, "charges": [{"charge": "−1", "starting_structures": "45", "it_is": "a fluoride ion", "its_anions": [{"atom": "F", "its_metals_(and_how_many_O_each_has)": "In at 2.08 Å (4 O), In at 2.16 Å (5 O), In at 2.27 Å (5 O)", "Bader_charge_e": -0.79}], "from_the_chosen_site_Å": 2.47, "film's_change": {"furthest_move": "O by 1.18 Å", "move_over_0.5_Å": "3 O and 2 Zn", "bonds_broken": "2 In–O and 1 Zn–O", "bonds_made": "3 In–O and 2 Zn–O"}, "atoms_within_3.5_Å_xyz": "F 0.00 0.00 0.00; In -0.10 -2.00 0.56; In 1.10 1.66 -0.85; In -2.12 0.72 0.39; O 1.23 -0.15 -2.20; O -0.90 2.41 -0.14; O -2.04 -1.29 1.07; O 0.75 -1.15 2.30; O -2.19 0.13 -1.69; O 1.48 2.11 1.13; O -1.55 1.26 2.42; In -0.69 0.20 -3.10; O 0.31 -3.09 -1.22; In -0.29 2.91 1.84; O -0.08 2.25 -2.64", "its_own_atoms'_wavenumbers_cm⁻¹": [496, 308, 206], "formation_energy_eV": {"r²SCAN": -2.77, "HSE06": -2.84, "DD-PBE0": -3.21, "HISS": -3.84, "HSE06, relaxed": -2.86}, "of_which_the_images'_correction_in_r²SCAN_eV": 0.12, "to_add_for_a_free_energy_eV": {"against": "1 bar of F₂", "100 °C": 0.34}}], "repeats": [{"method": "r²SCAN in VASP 6.6.1, with its usual PAW potentials (In_d, Ga_d, Zn, O and F), at 600 eV and at the same k-point and structures. Where a filled level lies within 0.5 eV of the conduction edge, the lower of a singlet and a triplet is taken. A charged cell's PBEsol start warns of BRMIX, as it begins from neutral atoms. The gases, the alignment, the gap and the edge are VASP's own, the last two from a run at Γ alone.", "cell's_gap_eV": 1.05, "formation_energy_by_charge_eV": {"−1": -2.64}}], "notes": ["At charge −1, this is the form into which it settled while its hops were searched, 0.02 eV under the first search's lowest in r²SCAN."], "note_on_the_runs": "A run of rough relaxations has up to four, with the time of all and the steps of the longest.", "run_times": ["rough r²SCAN relaxations of a search, in our DFT code, 14 runs (174 to 175 atoms): 111 to 2,670 s each on 4 vCPUs (AMD EPYC, Intel Xeon).", "relaxations with a learned potential, and not DFT (175 atoms): 7 s on one shared H100.", "r²SCAN relaxation and single point, in our DFT code, 3 runs (174 to 175 atoms): 188 to 766 s each on 8 vCPUs (AMD EPYC, Intel Xeon).", "single points in HSE06, DD-PBE0, HISS, with the search for lower states, in our DFT code, 2 runs (175 atoms): 41 to 85 s each on one H100.", "HSE06 relaxation and single point, in our DFT code, 2 runs (175 atoms): 28 to 32 s each on one H100.", "r²SCAN force constants by finite differences, in our DFT code, 3 runs (174 to 175 atoms): 237 to 487 s each on 8 vCPUs (AMD EPYC, Intel Xeon).", "the molecule F₂ in each method, with its modes, in our DFT code (2 atoms): 210 s on 8 vCPUs (Intel Xeon).", "rough r²SCAN relaxations of a search, in our DFT code (174 atoms): 38 s on 8 vCPUs (AMD EPYC).", "r²SCAN relaxation and single point, in our DFT code (174 atoms): 14 s on one H200.", "single points in HSE06, DD-PBE0, HISS, with the search for lower states, in our DFT code (174 atoms): 53 s on one H200.", "HSE06 relaxation and single point, in our DFT code (174 atoms): 26 s on one H200.", "single points in r²SCAN, HSE06, DD-PBE0, HISS, with the search for lower states, in our DFT code (174 atoms): 149 s on one H200.", "single points in HSE06, with the search for lower states, in our DFT code (174 atoms): 40 s on one H200."]}